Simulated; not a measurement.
{"formula": "PuHBr4", "space_group": "P-1", "property": "relaxed structure and formation energy", "method": {"name": "r²SCAN+rVV10", "program": "dft", "known_error": "On compounds of Pa to Cm in our tests, with or without rVV10, it missed over 50 measured formation enthalpies by 0.07 to 0.08 eV per atom and 147 volumes by 2.2% on average."}, "notes": ["A learned potential took the relaxation's first steps, and DFT finished it. No distortion of lower symmetry was looked for, except any that an order of spins or orbitals brings, so the crystal may be unstable against one.", "The values with spin–orbit coupling rest on a further run, with no atom moved and the spins started along c. All the others leave it out. With Pa to Cm we haven't tested the coupling's effect on the formation energy against measurement, and it can differ much between functionals and between programs.", "The hull is built from a list of measured and predicted phases of these elements, in the same method. Most of those were relaxed by a learned potential and then loosely by DFT, which in a few left the potential's cell as it was.", "In our tests the cohesive energies of Th to Cm missed by up to 1 eV per atom.", "The density takes Pu's mass number as 244.", "A label such as Br1 counts that element's sites, in the structure's order.", "Our list of phases has no other structure of this formula, so none was compared.", "A partly filled 5f shell has several states in r²SCAN, and a calculation can end in one that is up to 0.1 eV per atom above the lowest, with another gap and another ranking of the magnetic orders. An order of the 5f electrons can distort a crystal far more here than it really does: in our tests it strained a cubic one by 3.5%.", "The moments on plutonium are the spins alone, without the orbital moment, which opposes the spin and is usually as large or larger. The real moments on plutonium, and their order, may be quite different, or they may vanish. With five 5f electrons plutonium's real moment is about 1 μB at most, and with six it is zero, so a larger spin here doesn't mean a larger real moment.", "Plutonium has no stable isotope, so this crystal is radioactive.", "With spin–orbit coupling a gap in r²SCAN+rVV10 is usually too narrow, so it needn't be nearer the real one than the gap without.", "r²SCAN+rVV10 can choose the wrong magnetic order, or give one to a crystal that really has none."], "caution": "Some of these results are doubtful; see the notes after them.", "values": {"formation_energy_eV_per_atom": -1.322, "energy_above_hull_meV_per_atom": 57, "cohesive_energy_eV_per_atom": 3.32, "band_gap_eV": 0.84, "gap_is_direct": false, "least_direct_gap_eV": 0.86, "density_g_per_cm3": 5.13, "volume_Å3_per_atom": 30.47, "magnetic_order": "ferromagnetic", "kind_of_order_is_decided_in_this_method": false, "net_moment_μB_per_formula_unit": 5.0, "formation_energy_with_spin_orbit_eV_per_atom": -1.303, "band_gap_with_spin_orbit_eV": 0.7, "dimensions_of_bonding": 2, "is_polar": false, "nearest_neighbours_Å": {"H–Br": 1.62, "Pu–Br": 2.84}, "neighbours": {"Pu": "6 Br at 2.84 to 2.95 Å [PuBr₆ octahedron, angles 84 to 95°]", "H": "2 Br at 1.62 and 1.81 Å (177° apart)", "Br1": "2 Pu at 2.85 and 2.89 Å (96° apart)", "Br2": "2 Pu at 2.85 and 2.89 Å (96° apart)", "Br3": "1 H at 1.62 Å and 1 Pu at 2.95 Å", "Br4": "1 H at 1.81 Å and 1 Pu at 2.84 Å"}, "lowest_mixture_of_other_formulas": [{"formula": "PuBr3", "space_group": "C2/m", "share_of_atoms": 0.667, "formation_energy_eV_per_atom": -1.936, "structure_is_from": "the Materials Project"}, {"formula": "HBr", "space_group": "Cmc2_1", "share_of_atoms": 0.333, "formation_energy_eV_per_atom": -0.264, "structure_is_from": "the Materials Project"}], "energy_above_that_mixture_meV_per_atom": 57}, "structure": {"cell": {"a": 6.274, "b": 7.352, "c": 7.966, "alpha": 92.28, "beta": 90.85, "gamma": 95.19}, "sites": [["Pu", "2i", 0.0067, 0.2451, 0.364], ["H", "2i", 0.4844, 0.7387, 0.8777], ["Br", "2i", 0.2464, 0.5946, 0.3787], ["Br", "2i", 0.2507, 0.0942, 0.6263], ["Br", "2i", 0.2714, 0.5971, 0.8832], ["Br", "2i", 0.2767, 0.1038, 0.1166]], "relaxed_in": "r²SCAN+rVV10", "before_relaxation": {"source": "a calculated one from the Alexandria database", "space_group": "C2/c", "cell": {"a": 6.567, "b": 19.461, "c": 7.452, "beta": 93.44}, "sites": [["Pu", "4e", 0, 0.0541, 0.25], ["H", "4e", 0, 0.6527, 0.25], ["Br", "8f", 0.2262, 0.3421, 0.8761], ["Br", "8f", 0.2351, 0.0509, 0.585]]}}, "notes_on_the_results": {"notes": ["The crystal's relaxation began in space group C2/c with 12 atoms in the primitive cell, and didn't keep that symmetry.", "Through its 6 Br, Pu shares edges with 2 Pu.", "The strongest bonds, judged by their lengths, form layers, and the shortest contact between those is H–Br at 3.58 Å. Between atoms other than H it is Br–Br at 3.79 Å.", "The formation energy is relative to distorted δ-Pu (not its usual form, antiferromagnetic in r²SCAN+rVV10, unlike the real metal), H₂ molecules and solid Br₂.", "The magnetic order is undecided, since the lowest states are too close to rank with confidence.", "The gap depends on the order: in r²SCAN+rVV10 and on the same k-points, another state, with opposed spins and no net moment, has a gap that is 0.13 eV wider.", "The band gap is indirect, from Γ to the zone-boundary point k = (0.5, 0, −0.5). Both edges of the gap belong to the majority spin. The least direct gap within one spin lies at the zone-boundary point k = (0.5, 0, −0.5). r²SCAN puts the filled 5f levels of plutonium too high and the empty ones too low, so the real gap may be much wider than r²SCAN's, as it was by 1.5 to 2 eV in our tests of three dioxides. Here k is in the reciprocal axes of the conventional cell."]}, "run_times": {"relaxation_and_ground_state": ["The learned potential PET-OMat, first guess at the structure, which DFT may not use (12 atoms): 8 s on 4 vCPUs (AMD EPYC).", "r²SCAN+rVV10 single point (12 atoms, 24 k-points, spin-polarised): 2.9 min on 4 vCPUs (Intel Xeon).", "r²SCAN+rVV10 single point, 31 runs (spin-polarised): from 24 s (12 atoms, 40 k-points, light settings) to 16 min (48 atoms, 12 k-points, light settings) on 16 vCPUs, summing to 56 min.", "r²SCAN+rVV10 relaxation, 13 runs (spin-polarised): from 95 s (12 atoms, 96 k-points, 2 steps) to 61 min (48 atoms, 16 k-points, 15 steps) on 16 vCPUs, summing to 2.2 h.", "r²SCAN+rVV10 relaxation, 3 runs (spin-polarised): from 8.0 min (24 atoms, 18 k-points, 5 steps) to 42 min (48 atoms, 24 k-points, 2 steps) on 32 vCPUs (Intel Xeon), summing to 80 min.", "r²SCAN+rVV10 relaxation, with its SCF unconverged, 5 runs (spin-polarised): from 3.0 min (24 atoms, 18 k-points) to 20 min (48 atoms, 15 k-points) on 16 vCPUs (Intel Xeon), summing to 52 min.", "r²SCAN+rVV10 relaxation, unconverged, 2 runs (spin-polarised, 30 steps): 48 min (24 atoms, 18 k-points) and 4.0 h (48 atoms, 15 k-points) on 32 vCPUs (Intel Xeon).", "r²SCAN+rVV10 single point with band energies, 3 runs (12 atoms, spin-polarised): from 4.4 min (36 k-points, bands at 20 k-points) to 7.2 min (112 k-points, bands at 69 k-points) on 16 vCPUs (Intel Xeon), summing to 17 min.", "r²SCAN+rVV10+SOC single point with band energies, 2 runs (12 atoms, 36 k-points): 9.2 min (bands at 20 k-points) and 16 min (with a search for the band edges over many further k-points) on 16 vCPUs (Intel Xeon).", "Together these used 273 vCPU-hours."]}}